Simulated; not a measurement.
{"formula": "FeSi4P4", "space_group": "P1", "property": "point defect", "of": {"defect": "P vacancy", "site": ["P", "1a", 0.7637, 0.6423, 0.5646]}, "method": {"name": "r²SCAN supercell at one k-point, searched from several starting structures in PBEsol, corrected for its size, and set against HSE06's band edges", "program": "VASP 6.6.1, with our DFT code for the band edges and the permittivity, and pydefect 0.10.1 for the correction"}, "notes": ["The remaining notes are on the crystal's structure and ground state.", "The gap in r²SCAN is typically 20 to 30% too narrow, by our tests."], "caution": "Some of these results are doubtful; see the notes after them.", "values": {"host_band_gap_eV": 1.87, "stable_charges": [1, 0, -1, -2], "further_charges_may_be_stable": true, "transition_levels": [{"charges": "+1/0", "above_valence_band_eV": 1.29, "below_conduction_band_eV": 0.58}, {"charges": "0/-1", "above_valence_band_eV": 1.45, "below_conduction_band_eV": 0.42}, {"charges": "-1/-2", "above_valence_band_eV": 1.73, "below_conduction_band_eV": 0.14}], "formation_energy_with_fermi_level_at_valence_band_top_eV": {"+1": 1.67, "0": 2.96, "-1": 4.41, "-2": 6.14, "-3": 8.16}, "formation_energy_with_fermi_level_in_mid_gap_eV": 2.61, "growth_for_these_energies": {"favours_the_defect": "most", "chemical_potentials_from_elements_at_0_K_eV": {"P": -0.38}, "in_equilibrium_with": ["elemental Si", "solid FeSi₂ from the Materials Project"]}, "opposite_growth": {"chemical_potentials_from_elements_at_0_K_eV": {"P": -0.21}, "in_equilibrium_with": ["solid SiP from the Materials Project", "solid FeP₄ from the Materials Project"], "adds_to_formation_energy_eV": 0.17}, "unpaired_electrons": {"+1": 0, "0": 1, "-1": null, "-2": 1}, "capture_of_a_carrier": {"charge_before": 0, "captures": "hole", "zero_phonon_line_eV": 1.29, "relaxation_energy_eV": 0.21, "mean_phonon_energy_meV": 34, "huang_rhys_factor": 6.1, "classical_barrier_to_nonradiative_capture_eV": 1.42, "emission_peak_if_radiative_eV": 1.08, "emission_width_at_300_K_eV": 0.26}}, "structure": {"cell": {"a": 4.873, "b": 5.545, "c": 6.06, "alpha": 85.34, "beta": 68.37, "gamma": 70.39}, "sites": [["Fe", "1a", 0, 0, 0], ["Si", "1a", 0.2385, 0.3382, 0.431], ["Si", "1a", 0.3458, 0.5999, 0.8853], ["Si", "1a", 0.681, 0.7771, 0.2165], ["Si", "1a", 0.8473, 0.9715, 0.6973], ["P", "1a", 0.1568, 0.0112, 0.3092], ["P", "1a", 0.3296, 0.2194, 0.7686], ["P", "1a", 0.6341, 0.3998, 0.1177], ["P", "1a", 0.7637, 0.6423, 0.5646]], "relaxed_in": "r²SCAN", "starting_structure": "a calculated one from the Materials Project"}, "ground_state": {"method": "r²SCAN", "program": "our DFT code", "energy_above_hull_meV_per_atom": 0, "magnetic_order": "none"}, "notes_on_the_results": {"notes": ["Charges from +3 to −3 were calculated, in a supercell of 63 atoms whose images lie 9.5 Å apart. There, at one mean-value k-point, away from Γ, VASP relaxed 23 defect structures with PBEsol, and then, with r²SCAN, the best at each charge that the defect held. A relaxation stops, often at its first step in the second functional, once it is predicted to gain under 4 meV more in the first or 8 meV in the second, and that gain is counted. One that runs out of steps may have up to 50 meV left. The size correction (after Kumagai and Oba) uses a static permittivity of 16.7 to 20.0 by axis. Of three sites it is on the one that is lowest at a charge of +1, by 0.23 and 0.43 eV in PBEsol. Its other charges were started only there, and on another site its levels may differ. Of the four sites that P has, only three were calculated.", "Aligned by the mean electrostatic potential, HSE06's valence-band top lies 0.57 eV below r²SCAN's, and its conduction-band bottom 0.01 eV above r²SCAN's, whose gap is 1.29 eV with the supercell's settings. Unless it is said below, a deep level stays put while those edges move, so its depth changes by that edge's shift.", "At a charge of +1, its 4 nearest Si (at first 2.25 to 2.31 Å away) move by up to 0.2 Å outwards and 0.3 Å inwards. At a charge of 0, with one unpaired electron and 49% of the atoms' spin on one Fe, its 4 nearest Si (at first 2.25 to 2.31 Å away) move by up to 0.1 Å outwards and 0.3 Å inwards. At a charge of −1, with two unpaired electrons and 52% of the atoms' spin on two Fe, its 4 nearest Si (at first 2.25 to 2.31 Å away) move by up to 0.4 Å inwards. At a charge of −2, with one unpaired electron and 51% of the atoms' spin on one Fe and one Si, its 4 nearest Si (at first 2.25 to 2.31 Å away) move by 0.1 to 0.4 Å inwards.", "At a charge of 0 the defect can capture a hole from the valence-band top, which frees 1.29 eV. The atoms then move, by 1.3 amu^½ Å in mass-weighted distance, and give 0.21 eV to phonons, so the emission peaks at 1.08 eV. Of that relaxation, 0.03 eV is the correction for the cell's size, mostly for the ions' polarisation beyond it. The motion and its forces are only those within the cell. By the forces that set off that motion, the phonons' mean energy is 34 meV, and so the Huang–Rhys factor is 6.1. That makes the band 0.20 eV wide at half its height in the cold, and 0.26 eV at 300 K. The two states' parabolas cross 1.4 eV up, which is the classical barrier to capture without light. Any error in HSE06's gap passes into these energies. Stiff modes rule the phonons' mean energy, so the Huang–Rhys factor is a lower bound. In our tests in GaN, this method's emission peaks were 0.15 to 0.9 eV too low.", "The spin isn't settled, since with no unpaired electrons the charge of −1 lies only about 0.01 eV higher than with two. That near the conduction-band bottom, and at so high a charge, (−1/−2) may not lie in the gap at all, given the error of the correction for the cell's size.", "A separate search, for the crystal's doping limits, found this defect lower, with a formation energy at the valence-band top of 3.78 eV at a charge of −1, 5.42 eV at −2 and 7.54 eV at −3, though perhaps on another site. So a stable charge or a level may be missing or wrong here.", "The charge 0 is stable by only 0.08 eV, which is within this method's error, so it may not be stable at all. Each charge's spin was chosen at a k-point that splits degenerate levels, and in PBEsol unless another came close there, so a higher one may be the true one. HSE06 may make the gap of a non-magnetic compound of Fe far too wide, as it does pyrite's by over 1 eV, so levels may lie nearer one edge or both than is given. The edges' error also passes into the formation energies of charged states, and of those with a shallow or localised carrier."], "on_the_method": {"known_error": "This sort of defect wasn't checked systematically, but donors' levels deeper than 0.1 eV were 0.4 eV from measured ones on average, and anion vacancies' 0.6 eV; formation energies were 0.5 eV off for Schottky and Frenkel pairs, nearly all in halides, and a like calculation of neutral oxygen vacancies was 0.8 eV off."}}, "run_times": {"this_property": ["Our DFT code, r²SCAN single point (9 atoms, 75 k-points): 10 s on 4 vCPUs (Intel Xeon 6975P-C).", "Our DFT code, HSE06 single point with band energies (9 atoms, 120 k-points, bands at 8 k-points): 3.6 min on 16 vCPUs (AMD EPYC).", "Our DFT code, r²SCAN single point with band energies (9 atoms, 150 k-points, bands at 4 k-points): 14 s on 4 vCPUs (Intel Xeon 6975P-C).", "Our DFT code, r²SCAN DFPT Γ-point phonons, permittivity and Born charges with their ground state (9 atoms, 120 k-points, further k-points of its own for the field's response): 60 s on 16 vCPUs (AMD EPYC).", "pydefect, finite-size charge corrections, 27 runs: 1 to 4 s each on 4 vCPUs (AMD EPYC), summing to 50 s.", "Its runs, timed or not, include those on the perfect crystal, and any on an element, but not those behind its hull of competing phases."]}}